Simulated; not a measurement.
{"formula": "Mo2AlC", "space_group": "R3m", "property": "surface energy and work function", "of": {"face": "(1 0 -1 1)", "terminations": ["Mo, with C at 1.01 Å beneath it as cut", "Mo, with Al at 0.58 Å beneath it as cut"]}, "method": {"name": "r²SCAN on a slab", "program": "dft", "known_error": "In our r²SCAN tests, work functions were 0.2 eV too low on average and up to 0.7 (37 faces of 16 crystals), and five elements' mean surface energies within 21% of measurement; compounds' are untested."}, "notes": ["The surface stress is rough: in our test on one face of a metal, it went from 0.8 to 1.9 N/m with the mesh and the thickness.", "The cut breaks 29.3 Mo–Mo (2.97 to 3.00 Å), 14.6 Mo–Al (2.76 to 2.80 Å), 9.8 Al–Al (3.00 Å) and 9.8 Mo–C (2.11 Å) bonds per nm², for the two new faces together.", "The slab's two sides differ, so its energy and stress are their means, and any pair of numbers is in the order of the terminations.", "The slab is bare and stoichiometric. A learned potential (PET-OMat) chose its cut and starting positions, from which r²SCAN relaxed it, with its middle held. A reconstruction may have been missed, and no other thickness was tried."], "caution": "The crystal's structure or ground state is in some doubt; see the notes after the results.", "values": {"mean_surface_energy_J_per_m2": 2.54, "work_function_eV": [3.61, 4.04], "mean_tensile_surface_stress_averaged_over_directions_N_per_m": 1.8, "outer_atoms_move_out_from_slab_middle_A": [{"Mo": -0.22}, {"Mo": -0.29}]}, "structure": {"cell": {"a": 3.004, "c": 20.296}, "sites": [["Mo", "3a", 0, 0, 0], ["Mo", "3a", 0, 0, 0.2145], ["Al", "3a", 0, 0, 0.4394], ["C", "3a", 0, 0, 0.6071]], "relaxed_in": "r²SCAN", "starting_structure": "a calculated one from the Alexandria database", "slab": {"atoms": 24, "thickness_A": 15.5, "surface_cell": {"a": 3.0, "b": 6.98, "gamma": 102.4}}}, "ground_state": {"method": "r²SCAN", "program": "dft", "energy_above_hull_meV_per_atom": 77, "magnetic_order": "none"}, "notes_on_the_results": {"notes": ["The remaining notes are on the crystal's structure and ground state.", "Another structure of this formula, one built by analogy with a form of Mo₂GaC, in space group P6_3/mmc, lies 12 meV per atom below the crystal."]}, "run_times": {"this_property": ["The learned potential PET-OMat, first guess at the structure, which DFT may not use (4 atoms): 9 s on 4 vCPUs (AMD EPYC).", "The learned potential PET-OMat, screening and relaxations of candidate slabs, 3 runs (at most 112 atoms): from 31 s (1 face) to 2.0 min (13 faces) on 16 vCPUs (AMD EPYC), summing to 3.2 min.", "r²SCAN relaxation in a fixed cell, 2 runs (24 atoms, 72 k-points, cell with vacuum): 37 s (5 steps) and 49 s (6 steps) on 16 vCPUs (AMD EPYC).", "r²SCAN relaxation in a fixed cell (8 atoms, 144 k-points, cell with vacuum, 5 steps): 21 s on 4 vCPUs (AMD EPYC).", "r²SCAN single point, 2 runs (24 atoms, 144 k-points, cell with vacuum): 37 to 54 s each on 16 vCPUs (AMD EPYC).", "r²SCAN single point, 4 runs: from 15 s (8 atoms, 324 k-points, cell with vacuum) to 63 s (4 atoms, 3,744 k-points) on 4 vCPUs (AMD EPYC), summing to 2.8 min.", "Together these used 1.9 vCPU-hours.", "These runs were for 3 cuts of its faces together."]}}